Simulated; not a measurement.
{"formula": "Al2O3", "space_group": "R-3c", "property": "relaxed structure and ground state", "method": {"name": "optB88-vdW", "program": "VASP 6.6.1", "in_general": "The crystal is relaxed with density functional theory in VASP, a plane-wave PAW code, using optB88-vdW, a nonlocal van der Waals functional, with spin. DFT starts from a learned potential's guess (PET-MAD or PET-OMat) where that lies near the starting structure, and from the starting structure too where the guess goes far. A few collinear magnetic orders are tried wherever a moment survives, and the relaxation keeps the starting symmetry unless such an order lowers it. All this is at 0 K, for perfectly ordered crystals, without zero-point energy, spin–orbit coupling or a Hubbard U. VASP gives the energies, forces and stresses, and our own optimiser moves the atoms and the cell, with the stress corrected for the finite cutoff."}, "structure": {"cell": {"a": 4.797, "c": 13.077}, "sites": [["Al", "12c", 0, 0, 0.1477], ["O", "18e", 0.3062, 0, 0.25]], "relaxed_in": "optB88-vdW", "starting_structure": "a measured one from the Crystallography Open Database", "before_relaxation": {"space_group": "R-3c", "cell": {"a": 4.758, "c": 12.99}, "sites": [["Al", "12c", 0, 0, 0.1477], ["O", "18e", 0.3062, 0, 0.25]]}}, "values": {"volume_Å3_per_atom": 8.69, "density_g_per_cm3": 3.9, "formation_energy_eV_per_atom": -3.341, "band_gap_eV": 6.13, "least_direct_gap_eV": 6.13, "magnetic_order": "none"}, "measured": ["Measured at 298 K: a = 4.758 Å and c = 12.990 Å (Schreyer et al., Journal of Applied Crystallography, 2014; COD 2300448). The relaxed volume is 2.3% larger. In the measured cell, the relaxed fractional coordinates put every atom within 0.01 Å of its measured place."], "notes_on_the_results": {"notes": ["Relaxed Al₂O₃: space group R-3c, 10 atoms in the primitive cell, 8.69 Å³ per atom, 3.90 g/cm³", "Neighbours: Al has 6 O (3 at 1.87 and 3 at 1.99 Å) [AlO₆ octahedron, angles 80 to 101°]. O has 4 Al (2 at 1.87 and 2 at 1.99 Å). The shortest Al–Al distance is 2.68 Å.", "Formation energy: −3.341 eV per atom, from fcc Al (space group Fm-3m) and O₂ molecules.", "Magnetism: no moments survive from a start with parallel spins.", "Band gap (optB88-vdW): 6.13 eV, direct, at Γ."]}, "run_times": {"this_calculation": ["VASP, optB88-vdW single point, 2 runs (10 atoms): 17 s (4×4×4 k-mesh, spin-polarised, light settings) and 24 s (245 k-points) on 16 vCPUs (AMD EPYC).", "The learned potential PET-OMat, finite-difference Hessian to precondition DFT's relaxation (10 atoms): 10 s on 4 vCPUs (AMD EPYC).", "VASP, optB88-vdW relaxation (10 atoms, 4×4×4 k-mesh, 3 steps): 52 s on 16 vCPUs (AMD EPYC).", "VASP, optB88-vdW single point with band energies (10 atoms, 100 k-points, bands at 104 k-points): 33 s on 16 vCPUs (AMD EPYC).", "Together these used 34 vCPU-minutes."]}}